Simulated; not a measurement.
{"material": "amorphous SiO₂/largely crystalline HfO₂ with an oxide layer of 75% Rb and 25% U", "family": "dipole layers between amorphous silica and largely crystalline hafnia", "design": {"dopant": "Rb", "codopant": "U", "share": 25}, "added_cations_1e14_per_cm2": {"Rb": 5.44, "U": 1.81}, "method": "Learned potentials made this structure. NEP89 quenched the two films, and PET-MAD relaxed them, and then, with every mass set to 25 u, melted the middle of the stack at 5000 K, held it at 3200 K for 4.5 ps, cooled it to 1400 K in 9 ps and then to 100 K, and relaxed it. r²SCAN at 500 eV (PAW, Γ point, dipole correction) then relaxed it for up to 12 steps, towards 0.12 eV/Å. Atoms tagged 0 stayed where the potentials put them, and those tagged 2 moved as one body. The undoped stacks' and crystalline oxides' values were calculated beforehand in the DFT code, with the same PAW files. A threshold shift is the vacuum step of a blank, which is the same stack with a layer of HfO₂, less this stack's.", "check_against_measurements": "This method missed its check: for six elements, differences between mean shifts were 0.32 V off, where 0.25 was allowed and predicting no change gives 0.44. That supports a large change's direction, and not its size. The other quantities are unchecked. No measured shift was compared for Rb. No measured shift was compared for U.", "limits": "There is no silicon channel, gate metal or fixed charge, and the layer was put at the interface by hand. The potentials have no explicit long-range electrostatics. PET-MAD's energies favour large dipoles more than r²SCAN's do, so it probably exaggerates differences between layers. The slab's free faces can set its gap. The melt's height is fixed by an assumed volume for each oxide, which the added thickness mostly repeats.", "note": "This is one small glass. Its step scatters from glass to glass by 0.6 to 1.2 V, depending on the layer, so only the mean of many is a prediction. A state's shares are as the DFT code divides it among the atoms, and another division would give other shares.", "zero_of_the_shifts": "The blank only adds HfO₂ to HfO₂, which should shift nothing, yet its vacuum step lies 0.26 ± 0.05 V from that of the stack with no layer, for an unknown cause. So the zero of these shifts is unsure by about that much, and those from the blank were mostly more negative than the measured ones.", "threshold_shift_of_all_cells_V": {"mean": -1.321, "standard_error": 0.109, "cells": 113, "mean_from_the_stack_with_no_layer": -1.048}, "r2SCAN": {"vacuum_step_hafnia_less_silica_eV": 0.588, "slab_gap_eV": 1.706, "highest_filled_state_shares": {"O": 0.84, "Si": 0.0, "Hf": 0.01, "U": 0.13, "Rb": 0.01}, "lowest_empty_state_shares": {"O": 0.1, "Si": 0.0, "Hf": 0.01, "U": 0.89, "Rb": 0.0}, "threshold_shift_V": -1.604, "largest_force_left_eV_per_angstrom": 0.103, "dopants": {"Rb": {"effective_coordination_number": 5.88, "oxygen_bond_angstrom": 2.946, "share_of_its_oxygens_on_Si": 0.63, "share_of_its_oxygens_on_Hf": 0.33}, "U": {"effective_coordination_number": 4.45, "oxygen_bond_angstrom": 2.008, "share_of_its_oxygens_on_Si": 0.18, "share_of_its_oxygens_on_Hf": 0.55}}, "Si_O_Si_bridges": 46, "oxygens_on_one_Si": 5, "O_O_bonds": 0}, "structure_from_the_learned_potentials": {"cell_angstrom": [10.5, 10.5, 30.0], "elements": "O Si O O O Si Si Si Si O O Si O O O O Si O O O O O O Si O Si O O O O O Si O O O O Si O O Si O O Si O Si Si O O O Si Si Si Si O Si Si O Si O O O Si Si O O O O O O O O O O Hf O O O Hf Hf Hf O O O Hf O O O O Hf Hf Hf Hf O Hf Hf O O O O O Hf Hf O O O Hf Hf Hf O O O O O O O Hf O O O O O O O Hf O O Hf Hf Hf O O Hf O O O O Hf O O O O O O Hf O O U O O O O Rb O Rb O Rb O Rb Rb U Rb", "tags": "10011101111111000001100011010111011110101011100001010001110100000111000122221112212121111111212211222121222122221112111221121212211122112211221211111111111111111", "positions_angstrom": [[4.596, 9.762, 12.182], [4.524, 10.298, 6.016], [1.972, 4.996, 6.562], [3.204, 10.399, 10.011], [2.15, 5.987, 10.659], [2.237, 2.549, 12.182], [3.104, 3.962, 7.132], [9.595, 7.155, 12.014], [5.877, 9.144, 11.362], [0.562, 6.894, 12.687], [9.388, 8.755, 11.908], [10.018, 1.569, 16.611], [2.524, 0.892, 12.262], [7.053, 5.322, 10.76], [4.598, 0.019, 7.654], [3.506, 0.895, 5.352], [0.924, 6.164, 7.027], [7.426, 4.479, 6.409], [9.435, 8.549, 8.726], [8.322, 6.47, 12.759], [7.118, 10.117, 11.736], [1.912, 10.171, 6.957], [0.801, 6.593, 8.596], [9.848, 1.529, 6.36], [10.445, 1.688, 14.991], [6.828, 6.173, 12.132], [3.828, 8.836, 5.791], [9.479, 0.711, 12.61], [4.62, 3.964, 6.465], [3.372, 3.327, 13.077], [3.159, 6.308, 12.998], [9.626, 6.993, 9.008], [3.237, 8.404, 8.31], [8.65, 3.066, 13.449], [5.84, 5.328, 13.08], [2.319, 8.582, 11.801], [3.085, 10.027, 11.584], [7.57, 10.186, 7.609], [0.837, 1.57, 17.578], [2.565, 8.672, 6.836], [0.75, 2.698, 12.761], [9.697, 3.078, 6.766], [9.884, 2.113, 13.479], [6.158, 7.626, 11.814], [4.135, 4.907, 13.082], [2.15, 1.126, 6.235], [9.974, 0.565, 7.673], [9.91, 5.659, 6.643], [6.497, 2.114, 6.996], [3.037, 4.638, 10.246], [7.138, 0.727, 6.425], [8.756, 10.21, 11.589], [8.919, 4.444, 7.114], [8.658, 4.427, 8.733], [4.135, 9.626, 8.938], [7.325, 5.23, 9.189], [5.455, 9.152, 9.785], [2.069, 6.93, 11.98], [6.092, 4.233, 8.611], [9.137, 0.217, 16.658], [2.488, 2.455, 7.131], [8.942, 10.105, 8.491], [6.124, 3.7, 7.068], [1.508, 7.546, 6.353], [8.492, 1.073, 5.58], [7.966, 6.649, 8.629], [8.889, 0.178, 10.023], [9.69, 6.544, 10.542], [3.309, 4.565, 8.597], [6.03, 0.002, 5.48], [0.724, 1.404, 5.503], [4.295, 4.749, 11.267], [3.649, 2.699, 22.83], [5.399, 3.816, 23.111], [0.152, 5.226, 22.629], [5.392, 5.187, 24.58], [0.247, 6.776, 18.924], [7.096, 0.285, 20.45], [7.15, 5.577, 20.552], [7.152, 1.233, 24.22], [7.15, 10.476, 22.639], [9.067, 1.334, 20.281], [1.898, 10.436, 24.592], [5.352, 2.916, 19.285], [7.146, 7.95, 22.822], [5.444, 9.383, 20.879], [2.22, 3.812, 16.994], [7.15, 9.528, 18.882], [1.908, 8.04, 19.401], [3.621, 0.291, 20.409], [0.182, 5.359, 20.51], [1.91, 2.875, 18.878], [3.637, 5.227, 22.629], [8.678, 2.984, 19.121], [8.903, 3.814, 23.114], [8.896, 5.189, 24.581], [3.558, 9.344, 19.021], [5.371, 4.087, 20.968], [8.904, 10.437, 24.591], [5.4, 10.437, 24.594], [5.397, 9.067, 23.121], [3.612, 5.515, 20.586], [3.646, 10.475, 22.637], [7.561, 8.838, 14.793], [0.152, 2.7, 22.832], [3.643, 6.478, 24.215], [1.9, 3.817, 23.118], [0.146, 0.106, 20.541], [0.151, 10.477, 22.633], [0.145, 7.951, 22.824], [5.403, 2.38, 24.64], [1.892, 7.63, 24.644], [8.866, 4.063, 20.961], [1.901, 6.642, 20.846], [5.342, 1.398, 20.745], [3.651, 1.23, 24.22], [7.112, 4.267, 19.006], [8.997, 6.562, 20.762], [3.558, 4.228, 19.072], [1.902, 2.379, 24.648], [5.397, 7.627, 24.642], [1.916, 9.332, 21.016], [5.074, 3.891, 17.195], [7.144, 6.48, 24.21], [0.1, 3.918, 19.04], [7.142, 5.226, 22.625], [5.362, 8.064, 19.166], [8.897, 9.068, 23.117], [0.151, 1.228, 24.221], [5.614, 8.055, 17.154], [3.586, 6.808, 18.858], [9.003, 7.989, 19.267], [7.153, 2.7, 22.827], [8.893, 7.629, 24.641], [0.245, 9.303, 19.035], [1.884, 4.06, 20.953], [1.895, 9.068, 23.118], [3.645, 7.95, 22.83], [3.728, 1.702, 18.81], [4.189, 4.896, 14.776], [1.896, 5.188, 24.591], [8.901, 2.38, 24.647], [8.86, 9.335, 20.94], [0.145, 6.481, 24.214], [7.18, 7.03, 19.152], [6.065, 0.286, 16.202], [7.316, 9.404, 16.619], [9.082, 2.815, 17.109], [2.504, 6.534, 16.374], [6.998, 1.744, 18.928], [8.733, 8.04, 17.196], [6.567, 2.62, 11.613], [5.326, 6.621, 20.724], [4.754, 8.017, 14.582], [2.282, 3.226, 10.684], [10.296, 5.318, 16.42], [1.732, 1.327, 20.318], [10.478, 8.993, 14.941], [6.884, 3.018, 15.437], [3.715, 5.216, 16.859], [3.351, 1.49, 15.878]]}, "structure_after_r2SCAN": {"cell_angstrom": [10.5, 10.5, 30.0], "elements": "O Si O O O Si Si Si Si O O Si O O O O Si O O O O O O Si O Si O O O O O Si O O O O Si O O Si O O Si O Si Si O O O Si Si Si Si O Si Si O Si O O O Si Si O O O O O O O O O O Hf O O O Hf Hf Hf O O O Hf O O O O Hf Hf Hf Hf O Hf Hf O O O O O Hf Hf O O O Hf Hf Hf O O O O O O O Hf O O O O O O O Hf O O Hf Hf Hf O O Hf O O O O Hf O O O O O O Hf O O U O O O O Rb O Rb O Rb O Rb Rb U Rb", "tags": "10011101111111000001100011010111011110101011100001010001110100000111000122221112212121111111212211222121222122221112111221121212211122112211221211111111111111111", "positions_angstrom": [[4.509, 9.762, 12.141], [4.524, 10.298, 6.016], [1.972, 4.996, 6.562], [3.18, 10.431, 9.958], [2.071, 5.965, 10.608], [2.125, 2.552, 12.124], [3.104, 3.962, 7.132], [9.534, 7.134, 11.987], [5.814, 9.13, 11.386], [0.511, 6.901, 12.641], [9.298, 8.727, 11.855], [9.567, 1.628, 16.447], [2.425, 0.892, 12.2], [7.028, 5.359, 10.74], [4.598, 0.019, 7.654], [3.506, 0.895, 5.352], [0.924, 6.164, 7.027], [7.426, 4.479, 6.409], [9.435, 8.549, 8.726], [8.28, 6.444, 12.755], [7.048, 10.126, 11.7], [1.912, 10.171, 6.957], [0.801, 6.593, 8.596], [9.848, 1.529, 6.36], [10.216, 1.778, 14.906], [6.774, 6.166, 12.143], [3.828, 8.836, 5.791], [9.404, 0.68, 12.586], [4.62, 3.964, 6.465], [3.26, 3.338, 12.993], [3.121, 6.334, 12.884], [9.614, 6.991, 8.996], [3.237, 8.404, 8.31], [8.483, 3.074, 13.229], [5.773, 5.279, 13.024], [2.24, 8.59, 11.696], [3.01, 10.041, 11.526], [7.57, 10.186, 7.609], [0.288, 1.569, 17.53], [2.565, 8.672, 6.836], [0.627, 2.692, 12.673], [9.697, 3.078, 6.766], [9.73, 2.145, 13.373], [6.102, 7.609, 11.794], [4.059, 4.911, 12.992], [2.15, 1.126, 6.235], [9.974, 0.565, 7.673], [9.91, 5.659, 6.643], [6.497, 2.114, 6.996], [2.968, 4.624, 10.222], [7.138, 0.727, 6.425], [8.68, 10.193, 11.569], [8.919, 4.444, 7.114], [8.658, 4.427, 8.733], [4.135, 9.626, 8.938], [7.324, 5.24, 9.186], [5.429, 9.138, 9.788], [2.002, 6.939, 11.908], [6.092, 4.233, 8.611], [8.63, 0.324, 16.346], [2.488, 2.455, 7.131], [8.942, 10.105, 8.491], [6.124, 3.7, 7.068], [1.508, 7.546, 6.353], [8.492, 1.073, 5.58], [7.964, 6.644, 8.578], [8.853, 0.173, 10.009], [9.641, 6.515, 10.516], [3.309, 4.565, 8.597], [6.03, 0.002, 5.48], [0.724, 1.404, 5.503], [4.239, 4.739, 11.21], [3.16, 2.752, 22.569], [4.91, 3.868, 22.85], [-0.337, 5.278, 22.368], [4.903, 5.239, 24.319], [-0.219, 6.825, 18.656], [6.629, 0.323, 20.189], [6.672, 5.623, 20.299], [6.663, 1.285, 23.96], [6.66, 10.528, 22.378], [8.595, 1.394, 20.03], [1.409, 10.489, 24.332], [4.882, 2.936, 19.056], [6.657, 8.002, 22.561], [4.958, 9.431, 20.609], [1.791, 3.785, 16.771], [6.659, 9.588, 18.591], [1.428, 8.082, 19.157], [3.147, 0.321, 20.176], [-0.304, 5.428, 20.255], [1.426, 2.93, 18.736], [3.148, 5.279, 22.369], [8.201, 3.044, 18.881], [8.413, 3.867, 22.853], [8.406, 5.242, 24.32], [3.066, 9.4, 18.745], [4.887, 4.143, 20.715], [8.415, 10.489, 24.33], [4.91, 10.49, 24.333], [4.907, 9.12, 22.86], [3.138, 5.575, 20.339], [3.157, 10.528, 22.376], [7.088, 8.804, 14.544], [-0.338, 2.752, 22.571], [3.153, 6.53, 23.954], [1.41, 3.869, 22.857], [-0.331, 0.167, 20.277], [-0.338, 10.53, 22.372], [-0.344, 8.004, 22.564], [4.914, 2.432, 24.38], [1.402, 7.682, 24.384], [8.377, 4.12, 20.699], [1.415, 6.692, 20.603], [4.876, 1.431, 20.506], [3.161, 1.283, 23.96], [6.627, 4.32, 18.753], [8.528, 6.619, 20.504], [3.103, 4.273, 18.826], [1.413, 2.432, 24.387], [4.908, 7.68, 24.382], [1.435, 9.382, 20.753], [4.618, 3.718, 16.981], [6.655, 6.532, 23.949], [-0.379, 3.994, 18.792], [6.653, 5.278, 22.364], [4.875, 8.1, 18.916], [8.408, 9.12, 22.856], [-0.338, 1.281, 23.96], [5.154, 8.021, 16.932], [3.096, 6.853, 18.604], [8.53, 8.039, 19.01], [6.664, 2.753, 22.566], [8.403, 7.682, 24.381], [-0.226, 9.355, 18.772], [1.41, 4.106, 20.672], [1.406, 9.12, 22.857], [3.156, 8.003, 22.57], [3.225, 1.742, 18.617], [4.053, 4.921, 14.668], [1.407, 5.24, 24.331], [8.411, 2.433, 24.387], [8.372, 9.394, 20.663], [-0.344, 6.534, 23.954], [6.706, 7.089, 18.928], [5.521, 0.202, 15.818], [6.837, 9.409, 16.353], [8.626, 2.895, 16.864], [2.123, 6.412, 16.049], [6.533, 1.789, 18.684], [8.294, 8.092, 16.948], [6.442, 2.611, 11.467], [4.841, 6.673, 20.467], [4.127, 8.226, 14.571], [2.199, 3.215, 10.615], [9.88, 5.32, 16.141], [1.263, 1.387, 20.149], [10.096, 8.998, 14.986], [6.466, 2.889, 15.171], [3.323, 5.133, 16.658], [2.883, 1.314, 15.876]]}, "run_times": ["melt and quench of 2 cells with the learned potential PET-MAD, 64 runs (161 atoms): 2,244 to 7,553 s each on 4 vCPUs (AMD EPYC, Intel Xeon).", "r²SCAN relaxation, 122 runs (161 atoms): 326 to 2,683 s each on 16 vCPUs (AMD EPYC, Intel Xeon).", "HSE06 single point, 2 runs (161 atoms): 611 to 837 s each on 16 vCPUs (AMD EPYC)."]}